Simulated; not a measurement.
{"formula": "Fe4Ir5Zn", "space_group": "P4/mmm", "property": "Bader charges", "method": {"name": "r²SCAN, with Bader's analysis of the density", "program": "our DFT code", "known_error": "In our tests on over 100 crystals, our DFT code's and VASP's mean charges of an element differed by 0.01 e in the median, and by about 0.3 e at most, in perchlorates, where our DFT code's match a calculation with all the electrons."}, "notes": ["Sites are numbered by element in the order of the structure's list, and are given only where an element's atoms differ by 0.05 e or more.", "A Bader charge is not an oxidation state: in a salt it's usually smaller, and in an alloy it also counts how the atoms share the space.", "Our own script averages the atoms' charges, and gives any maximum of the density on a bond between two like atoms of a non-metal or metalloid to those atoms.", "Electrons between the atoms, as in an electride, count as an atom's unless the density has a maximum there.", "The values leave out spin–orbit coupling.", "The remaining notes are on the crystal's structure and ground state.", "r²SCAN puts the magnetic metals Cr, Fe and Co too low in energy beside many of their compounds, so one that has been made can seem unstable, most of all where that element is among its competing phases.", "r²SCAN can give a metal moments that are too large, or that the real one lacks, and can choose the wrong order."], "caution": "The crystal's structure or ground state is in some doubt; see the notes after the results.", "structure": {"cell": {"a": 2.992, "c": 14.968}, "sites": [["Fe", "2g", 0, 0, 0.1003], ["Fe", "2g", 0, 0, 0.3011], ["Ir", "1c", 0.5, 0.5, 0], ["Ir", "2h", 0.5, 0.5, 0.1996], ["Ir", "2h", 0.5, 0.5, 0.3988], ["Zn", "1b", 0, 0, 0.5]], "relaxed_in": "r²SCAN", "starting_structure": "a calculated one from the Alexandria database"}, "values": {"mean_charges_e": {"Fe": 0.86, "Ir": -0.8, "Zn": 0.58}, "charges_of_unlike_sites_e": {"Ir1": -0.84, "Ir2": -0.84, "Ir3": -0.75}, "mean_basin_volumes_Å3": {"Fe": 9.1, "Ir": 17.6, "Zn": 9.5}}, "ground_state": {"method": "r²SCAN", "program": "our DFT code", "energy_above_hull_meV_per_atom": 11, "magnetic_order": "antiferromagnetic"}, "notes_on_the_results": {"notes": ["The remaining notes are on the crystal's structure and ground state.", "The crystal's relaxation moved far from the starting structure."]}, "run_times": {"this_property": ["Our DFT code, r²SCAN single point with Bader charges (20 atoms, 324 k-points, spin-polarised): 32 s on 16 vCPUs (AMD EPYC)."]}}